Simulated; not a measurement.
{"formula": "LiCuO", "space_group": "I4/mmm", "property": "relaxed structure and formation energy", "method": {"name": "r²SCAN", "program": "dft", "known_error": "On oxides and halides in our tests, it missed measured formation enthalpies by 0.07 eV per atom and volumes by 1% on average. Its competing phases and elements may have used any of our builds. Put on one zero, their energies agreed within 0.13 meV per atom in nine of ten, but about one magnetic run in fifty ended in another state."}, "notes": ["A learned potential took the relaxation's first steps, and DFT finished it. No distortion of lower symmetry was looked for, except any that an order of spins or orbitals brings, so the crystal may be unstable against one.", "The hull is built from a list of measured and predicted phases of these elements, in the same method. Most of those were relaxed by a learned potential and then loosely by DFT, which in a few left the potential's cell as it was.", "In our tests the cohesive energies of 22 transition metals missed by 0.4 eV per atom on average, and a compound carries its elements' errors in proportion.", "The formation energy is relative to bcc Li, fcc Cu and O₂ molecules.", "r²SCAN binds monovalent Cu in oxides too weakly against divalent Cu and the metal, by about 0.1 eV for each Cu atom in our test against measurement. So it makes Cu₂O unstable against CuO and Cu, though the real one is stable.", "r²SCAN puts Cu's and Ag's filled d levels too high, so such a compound's gap is typically 0.8 to 1.5 eV too narrow, and can close."], "values": {"formation_energy_eV_per_atom": -1.303, "energy_above_hull_meV_per_atom": 0, "cohesive_energy_eV_per_atom": 4.07, "band_gap_eV": 1.49, "gap_is_direct": false, "least_direct_gap_eV": 2.07, "density_g_per_cm3": 4.26, "volume_Å3_per_atom": 11.22, "magnetic_order": "none", "dimensions_of_bonding": 3, "is_polar": false, "nearest_neighbours_Å": {"Cu–O": 1.84, "Li–O": 1.94}, "neighbours": {"Li": "4 O (2 at 1.94 and 2 at 2.03 Å) [LiO₄, with angles of 96, 104 and 159°]", "Cu": "2 O at 1.84 Å (177° apart), 4 Cu (2 at 2.67 and 2 at 2.89 Å) and 6 Li (4 at 2.84 and 2 at 2.87 Å)", "O": "2 Cu at 1.84 Å and 4 Li (2 at 1.94 and 2 at 2.03 Å) [OCu₂Li₄ octahedron, angles 76 to 97°]"}, "shortest_distances_of_other_pairs_Å": {"Li–Li": 2.49}, "lowest_mixture_of_other_formulas": [{"formula": "Li2CuO2", "space_group": "Immm", "share_of_atoms": 0.833, "formation_energy_eV_per_atom": -1.555, "structure_is_from": "the Materials Project"}, {"formula": "Cu", "share_of_atoms": 0.167}], "energy_above_that_mixture_meV_per_atom": -7}, "measured": ["Measured at an unlisted temperature: a = 8.514 Å and c = 3.809 Å (Fischer et al., Zeitschrift für anorganische und allgemeine Chemie 585, 75, 1990; COD 1536947). The relaxed volume is 2.4% smaller. In the measured cell, the relaxed fractional coordinates put every atom within 0.09 Å of its measured place. One Li atom's nearest Li in the measured crystal lies at 2.34 Å, and in the relaxed one those two lie 2.49 Å apart. Either the calculation or the measurement may be at fault, since published coordinates are often much less sure than the cell.", "The measured enthalpy of formation is −1.354 eV per atom, at 298 K, from enthalpies of formation from oxides, taken here to be of the form with space group I4/mmm (Lepple, thesis, 2015).", "A measured enthalpy of formation is usually for about 298 K, and from the elements in their standard states. It includes zero-point motion and the heat that the compound and its elements take up from 0 K, which a calculated formation energy leaves out.", "Measured: formation enthalpy -1.354 eV/atom (powder, 298 K, oxide melt drop solution calorimetry).", "Measured: formation enthalpy -391.1 kJ/mol, or -1.351 eV/atom (powder, 298 K, HCl solution calorimetry at room temperature).", "Measured: formation enthalpy -391.9 kJ/mol (powder, 298 K, oxide melt drop solution calorimetry).", "Measured: volume 11.50 Å³/atom (diffraction)."], "structure": {"cell": {"a": 8.394, "c": 3.824}, "sites": [["Li", "8i", 0.3518, 0, 0], ["Cu", "8h", 0.3412, 0.3412, 0], ["O", "8j", 0.1904, 0.5, 0]], "relaxed_in": "r²SCAN", "before_relaxation": {"source": "a measured one from the Crystallography Open Database", "space_group": "I4/mmm", "cell": {"a": 8.514, "c": 3.809}, "sites": [["Li", "8i", 0.3624, 0, 0], ["Cu", "8h", 0.3431, 0.3431, 0], ["O", "8j", 0.1929, 0.5, 0]]}}, "notes_on_the_results": {"notes": ["Through its 4 O, Li shares edges with 5 Li, and corners with 2 Li (Li–O–Li 159°). That count leaves out Cu.", "Learned potentials relaxed some other structures of this formula and put them higher, and DFT didn't calculate them. The nearest is in space group Cmcm, and is estimated to lie about 120 meV per atom higher.", "The relaxed crystal is itself among the listed phases, one from the Materials Project, and the Materials Project or the COD lists a sample in its space group.", "No moments survive from a start with parallel spins.", "The band gap is indirect, from the zone-boundary point k = (1, 0, 0) to a point near k = (0, 0, 0.58). The least direct gap lies at a point near k = (1, 0, 0.36). Here k is in the reciprocal axes of the conventional cell."]}, "run_times": {"relaxation_and_ground_state": ["r²SCAN single point, 2 runs (12 atoms): 5 s (81 k-points, spin-polarised) and 9 s (320 k-points) on 4 vCPUs.", "r²SCAN relaxation (12 atoms, 81 k-points, 6 steps): 12 s on 4 vCPUs (Intel Xeon 6975P-C).", "r²SCAN single point with band energies, 2 runs (12 atoms, 81 k-points): 7 s (bands at 68 k-points) and 9 s (bands at 26 k-points) on 4 vCPUs (AMD EPYC).", "Together these used 2.8 vCPU-minutes."]}}